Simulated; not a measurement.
{"material": "AgTaO₃/PbSn₀.₇₅Ti₀.₂₅O₃ on PrScO₃(001)", "family": "junctions of perovskite oxides", "design": {"substrate": "PrScO3", "face": "001", "first": "AgTaO3", "second": "PbSn0.75Ti0.25O3"}, "junction": "AgTaO₃/PbSn₀.₇₅Ti₀.₂₅O₃ on PrScO₃(001)", "structure": "perovskite", "substrate": "PrScO₃", "face": "(001)", "method": {"program": "dft", "version": "0.2.0 for most permittivities and relaxations of superlattices", "settings": "PAW at 520 eV. Each layer is relaxed in r²SCAN as a strained bulk crystal. Its band edges are those of a dielectric-dependent hybrid, which is PBE0 with its share of exact exchange set once to the inverse of the layer's electronic permittivity in r²SCAN. r²SCAN adds the shifts from a finer k-mesh and from spin–orbit coupling. The potentials at the atoms of an r²SCAN superlattice line up the two layers, whose middles are held while the interfaces relax, and the barriers are the mean of its two interfaces'."}, "check_against_measurements": {"summary": "The barrier for holes was compared with five measured junctions (Schafranek et al., 2011; Treske et al., 2015; Baniecki et al., 2017; Kim et al., 2019; Hoffmann et al., 2026), which are too few for a verdict. Two of the five are photoemission values that their authors think 0.3 and 0.4 eV too small, and two more junctions were left out since laboratories disagree. Its mean error was 0.58 eV in a value, more than the measured values' mean size of 0.34 eV, and 0.43 eV in a change between two junctions, which beats predicting no change (0.73 eV) only through one of the five. Two barriers calculated as 1.1 eV were measured as 0.16 and 0.30 eV, and one calculated as −0.54 eV as 0.15 eV. HSE06, which hadn't been chosen beforehand, did better on the same five, with 0.37 eV in a value and 0.16 eV in a change. The barrier for electrons did worse than predicting no change, with a mean error of 1.2 eV on six junctions, whose values were derived from valence offsets and gaps, or from tunnelling fits that their authors call underestimates (Kim et al., 2017 and 2019; Cho et al., 2021). Alloys and the gaps are unchecked.", "properties": {"barrier for holes": {"bar": "missed, with too few cases, an error in a change of 0.43 eV, against a bar of 0.35 and 0.73 for predicting no change, and an error in a value of 0.58 eV, against a bar of 0.17", "least_change_taken_as_resolved": "0.75 eV"}}, "failed": {"barrier for electrons": "an error in a change of 0.83 eV, against a bar of 0.13 and 0.27 for predicting no change"}}, "warnings": "An alloy is one small ordered cell, the interfaces are undoped, and the atoms don't vibrate. Whether a layer could be grown, or would relax its strain, separate or take another structure, is untested. Each bulk layer keeps a centre of inversion, so a ferroelectric is calculated unpolarised. The superlattice's free planes can polarise. In five junctions with a titanate, barring their moves in the plane changed the r²SCAN line-up by up to 0.05 eV. Relaxed in the DFT code's r²SCAN, eleven alloys' lattice constants lay from 0.1% below to 0.8% above the interpolated ones, so an alloy's strains can be out by that much. Two B cations in equal amounts are in rock-salt order, whose gap may be far from a random alloy's. The layers share an AO plane at one interface and a BO₂ plane at the other, and the barriers are the mean of the two. Those planes leave no charge even where the cations' valences differ, so any electron gas is left out.", "definitions": "The barrier for electrons is the second layer's conduction edge less the first's, and that for holes is the first's valence edge less the second's. Of the four methods, the last is the result, and the only one that the check against measurements speaks of. The substrate only sets the lattice in the plane. Strain is positive under tension, against a lattice that in an alloy is interpolated linearly between calculated ones.", "barriers_from_the_first_layer_into_the_second_eV": {"r²SCAN": {"electrons": 0.614, "holes": 0.121}, "HSE06": {"electrons": 0.484, "holes": -0.122}, "dielectric-dependent hybrid": {"electrons": 0.472, "holes": -0.048}, "that hybrid with spin–orbit coupling": {"electrons": 0.236, "holes": 0.044}}, "calculated_alignment": "between straddling and staggered, as one barrier is under 0.1 eV", "layers": [{"material": "AgTaO₃", "is_an_ordered_model_of_an_alloy": false, "strains_along_the_cell_vectors_in_the_plane_percent": [2.77, 2.77], "principal_strains_in_the_plane_percent": [2.77, 2.77], "strain_along_the_growth_percent": -1.22, "mean_bonds_A": {"Ta–O": 2.01}, "mean_B_O_B_angles_degrees": {"in the plane": 167.2, "across the plane": 160.0}, "electronic_permittivity_r2scan": 5.95, "share_of_exact_exchange": 0.168, "orbitals_of_the_edges_r2scan": {"valence": {"O 2p": 0.632, "Ag 4d": 0.368}, "conduction": {"Ta 5d": 0.999}}, "gap_eV": {"r²SCAN": 2.214, "HSE06": 3.244, "dielectric-dependent hybrid": 3.276, "that hybrid with spin–orbit coupling": 3.173}, "structure_before_relaxing_A": {"symbols": ["O", "O", "O", "O", "O", "O", "O", "O", "O", "O", "O", "O", "Ta", "Ta", "Ta", "Ta", "Ag", "Ag", "Ag", "Ag"], "cell": [[5.708, 0.0, 0.0], [0.0, 5.708, 0.0], [0.0, 0.0, 7.726166]], "positions": [[1.2843, 1.5697, -0.193167], [4.1383, 1.2843, 0.193167], [1.5697, 4.4237, -0.193167], [4.4237, 4.1383, 0.193167], [0.28538, 0.0, 1.931542], [2.56862, 2.854, 1.931542], [1.2843, 1.5697, 4.056251], [4.1383, 1.2843, 3.669916], [1.5697, 4.4237, 4.056251], [4.4237, 4.1383, 3.669916], [-0.28538, 0.0, 5.794625], [3.13938, 2.854, 5.794625], [0.0, 0.0, 0.0], [2.854, 2.854, 0.0], [0.0, 0.0, 3.863083], [2.854, 2.854, 3.863083], [2.854, 0.0, 1.931542], [0.0, 2.854, 1.931542], [2.854, 0.0, 5.794625], [0.0, 2.854, 5.794625]]}, "structure_after_relaxing_A": {"symbols": ["O", "O", "O", "O", "O", "O", "O", "O", "O", "O", "O", "O", "Ta", "Ta", "Ta", "Ta", "Ag", "Ag", "Ag", "Ag"], "cell": [[5.708, 0.0, 0.0], [0.0, 5.708, 0.0], [0.0, 0.0, 7.757847]], "positions": [[1.426796, 1.42719, 7.531257], [4.280796, 1.42681, 0.22659], [1.427204, 4.28119, 7.531257], [4.281204, 4.28081, 0.22659], [0.341435, 9.6e-05, 1.939462], [2.512565, 2.854096, 1.939462], [1.426796, 1.42719, 4.105514], [4.280796, 1.42681, 3.652333], [1.427204, 4.28119, 4.105514], [4.281204, 4.28081, 3.652333], [5.366565, -9.6e-05, 5.818385], [3.195435, 2.853904, 5.818385], [0.0, 0.0, 0.0], [2.854, 2.854, 0.0], [0.0, 0.0, 3.878923], [2.854, 2.854, 3.878923], [2.879116, -3.2e-05, 1.939462], [-0.025116, 2.853968, 1.939462], [2.828884, 3.2e-05, 5.818385], [0.025116, 2.854032, 5.818385]]}}, {"material": "PbSn₀.₇₅Ti₀.₂₅O₃", "is_an_ordered_model_of_an_alloy": true, "strains_along_the_cell_vectors_in_the_plane_percent": [-0.04, -0.04], "principal_strains_in_the_plane_percent": [-0.04, -0.04], "strain_along_the_growth_percent": 0.27, "mean_bonds_A": {"Sn–O": 2.064, "Ti–O": 1.984}, "mean_B_O_B_angles_degrees": {"in the plane": 163.6, "across the plane": 164.1}, "electronic_permittivity_r2scan": 5.95, "share_of_exact_exchange": 0.168, "orbitals_of_the_edges_r2scan": {"valence": {"O 2s": 0.006, "O 2p": 0.705, "Sn 5p": 0.01, "Pb 6s": 0.276}, "conduction": {"O 2s": 0.189, "O 2p": 0.112, "Sn 5s": 0.071, "Ti 3d": 0.167, "Pb 6p": 0.46}}, "gap_eV": {"r²SCAN": 2.949, "HSE06": 3.606, "dielectric-dependent hybrid": 3.7, "that hybrid with spin–orbit coupling": 3.453}, "structure_before_relaxing_A": {"symbols": ["O", "O", "O", "O", "O", "O", "O", "O", "O", "O", "O", "O", "Sn", "Sn", "Sn", "Ti", "Pb", "Pb", "Pb", "Pb"], "cell": [[5.708, 0.0, 0.0], [0.0, 5.708, 0.0], [0.0, 0.0, 8.076697]], "positions": [[1.2843, 1.5697, -0.201921], [4.1383, 1.2843, 0.201921], [1.5697, 4.4237, -0.201921], [4.4237, 4.1383, 0.201921], [0.285394, 0.0, 2.019174], [2.568606, 2.854, 2.019174], [1.2843, 1.5697, 4.24027], [4.1383, 1.2843, 3.836427], [1.5697, 4.4237, 4.24027], [4.4237, 4.1383, 3.836427], [-0.285394, 0.0, 6.057523], [3.139394, 2.854, 6.057523], [0.0, 0.0, 0.0], [2.854, 2.854, 0.0], [0.0, 0.0, 4.038349], [2.854, 2.854, 4.038349], [2.854, 0.0, 2.019174], [0.0, 2.854, 2.019174], [2.854, 0.0, 6.057523], [0.0, 2.854, 6.057523]]}, "structure_after_relaxing_A": {"symbols": ["O", "O", "O", "O", "O", "O", "O", "O", "O", "O", "O", "O", "Sn", "Sn", "Sn", "Ti", "Pb", "Pb", "Pb", "Pb"], "cell": [[5.708, 0.0, 0.0], [0.0, 5.708, 0.0], [0.019482, -0.040316, 8.096507]], "positions": [[1.184325, 1.647302, 7.862792], [3.994013, 1.140045, 0.005888], [1.733469, 4.527639, 8.090619], [4.543157, 4.020382, 0.233715], [0.231779, 0.202138, 2.026286], [2.679945, 2.662062, 2.069436], [1.51798, 1.39429, 4.268333], [4.325467, 1.507628, 4.039587], [1.402015, 4.160056, 4.05692], [4.209502, 4.273394, 3.828174], [5.495703, -0.242454, 6.070221], [3.047537, 3.005622, 6.027071], [-0.0, 0.0, 0.0], [2.854, 2.854, -0.0], [0.009741, -0.020158, 4.048254], [2.863741, 2.833842, 4.048254], [2.826727, 0.034619, 2.042257], [0.041995, 2.812438, 2.115765], [2.900755, -0.074935, 6.05425], [-0.022513, 2.855246, 5.980743]]}}], "superlattice": {"thicknesses_A": {"AgTaO₃": 21.3, "PbSn₀.₇₅Ti₀.₂₅O₃": 26.3}, "atoms_held": [1, 3, 6, 8, 11, 14, 17, 20, 23, 26, 29, 31, 34, 36, 39, 42, 45, 48, 51, 53, 56, 59, 63, 66, 70, 73, 76, 79, 82, 85, 89, 92, 95, 98, 102, 105, 108, 111, 115, 118], "structure_before_relaxing_A": {"symbols": ["O", "O", "O", "O", "O", "O", "O", "O", "O", "O", "O", "O", "O", "O", "O", "O", "O", "O", "O", "O", "O", "O", "O", "O", "O", "O", "O", "O", "O", "O", "O", "O", "O", "Ta", "Ta", "Ta", "Ta", "Ta", "Ta", "Ta", "Ta", "Ta", "Ta", "Ta", "Ag", "Ag", "Ag", "Ag", "Ag", "Ag", "Ag", "Ag", "Ag", "Ag", "Ag", "O", "O", "O", "O", "O", "O", "O", "O", "O", "O", "O", "O", "O", "O", "O", "O", "O", "O", "O", "O", "O", "O", "O", "O", "O", "O", "O", "O", "O", "O", "O", "O", "O", "O", "O", "O", "O", "O", "O", "Sn", "Sn", "Sn", "Sn", "Sn", "Sn", "Sn", "Sn", "Sn", "Sn", "Ti", "Ti", "Ti", "Pb", "Pb", "Pb", "Pb", "Pb", "Pb", "Pb", "Pb", "Pb", "Pb", "Pb", "Pb", "Pb"], "cell": [[5.708, 0.0, 0.0], [0.0, 5.708, 0.0], [0.063316, -0.131027, 47.647727]], "positions": [[1.490113, 1.296163, 47.421137], [1.426796, 1.42719, 7.531257], [1.426796, 1.42719, 15.289104], [4.280796, 1.42681, 7.984437], [4.280796, 1.42681, 15.742284], [1.490521, 4.150163, 47.421137], [1.427204, 4.28119, 7.531257], [1.427204, 4.28119, 15.289104], [4.281204, 4.28081, 7.984437], [4.281204, 4.28081, 15.742284], [0.341435, 9.6e-05, 1.939462], [0.341435, 9.6e-05, 9.697309], [0.341435, 9.6e-05, 17.455156], [2.512565, 2.854096, 1.939462], [2.512565, 2.854096, 9.697309], [2.512565, 2.854096, 17.455156], [1.426796, 1.42719, 4.105514], [1.426796, 1.42719, 11.863361], [1.426796, 1.42719, 19.621208], [4.280796, 1.42681, 3.652333], [4.280796, 1.42681, 11.41018], [4.280796, 1.42681, 19.168027], [1.427204, 4.28119, 4.105514], [1.427204, 4.28119, 11.863361], [1.427204, 4.28119, 19.621208], [4.281204, 4.28081, 3.652333], [4.281204, 4.28081, 11.41018], [4.281204, 4.28081, 19.168027], [5.366565, -9.6e-05, 5.818385], [5.366565, -9.6e-05, 13.576232], [3.195435, 2.853904, 5.818385], [3.195435, 2.853904, 13.576232], [3.195435, 2.853904, 21.334079], [0.0, 0.0, 0.0], [5.708, 0.0, 7.757847], [5.708, 0.0, 15.515694], [2.854, 2.854, 7.757847], [2.854, 2.854, 15.515694], [5.708, 0.0, 3.878923], [5.708, 0.0, 11.63677], [5.708, 0.0, 19.394617], [2.854, 2.854, 3.878923], [2.854, 2.854, 11.63677], [2.854, 2.854, 19.394617], [2.879116, -3.2e-05, 1.939462], [2.879116, -3.2e-05, 9.697309], [2.879116, -3.2e-05, 17.455156], [5.682884, 2.853968, 1.939462], [5.682884, 2.853968, 9.697309], [5.682884, 2.853968, 17.455156], [2.828884, 3.2e-05, 5.818385], [2.828884, 3.2e-05, 13.576232], [0.025116, 2.854032, 5.818385], [0.025116, 2.854032, 13.576232], [5.733116, 2.854032, 21.334079], [1.169714, 1.677539, 23.124491], [1.189196, 1.637223, 31.220998], [1.208678, 1.596907, 39.317505], [3.998883, 1.129966, 23.364094], [4.018365, 1.08965, 31.460601], [4.037847, 1.049334, 39.557108], [3.994013, 1.140045, 0.005888], [1.718858, 4.557876, 23.352318], [1.73834, 4.51756, 31.448825], [1.757821, 4.477244, 39.545332], [4.548027, 4.010303, 23.591921], [4.56751, 3.969987, 31.688428], [4.586992, 3.929671, 39.784935], [4.543157, 4.020382, 0.233715], [0.23665, 0.192059, 25.384492], [0.256132, 0.151743, 33.480999], [0.275614, 0.111427, 41.577506], [2.684816, 2.651983, 25.427642], [2.704298, 2.611667, 33.524149], [2.72378, 2.571351, 41.620656], [1.52285, 1.384211, 27.626539], [1.542333, 1.343895, 35.723046], [1.561815, 1.303579, 43.819553], [4.330337, 1.497549, 27.397793], [4.349819, 1.457233, 35.4943], [4.369301, 1.416917, 43.590807], [1.406886, 4.149977, 27.415126], [1.426368, 4.109661, 35.511633], [1.44585, 4.069345, 43.60814], [4.214372, 4.263315, 27.18638], [4.233854, 4.222999, 35.282887], [4.253336, 4.182683, 43.379394], [5.481092, 5.495783, 21.33192], [5.500574, 5.455467, 29.428427], [5.520056, 5.415151, 37.524934], [5.539538, 5.374835, 45.621441], [3.052407, 2.995543, 29.385277], [3.071889, 2.955227, 37.481784], [3.091371, 2.914911, 45.578291], [5.71287, -0.010079, 23.358206], [5.732352, -0.050395, 31.454713], [5.751834, -0.090711, 39.55122], [2.85887, 2.843921, 23.358206], [2.878352, 2.803605, 31.454713], [2.897834, 2.763289, 39.55122], [2.854, 2.854, -0.0], [5.722612, -0.030237, 27.40646], [5.742094, -0.070553, 35.502967], [5.761576, -0.110869, 43.599474], [2.868611, 2.823763, 27.40646], [2.888094, 2.783447, 35.502967], [2.907576, 2.743131, 43.599474], [2.831598, 0.02454, 25.400463], [2.85108, -0.015776, 33.49697], [2.870562, -0.056092, 41.593477], [0.046866, 2.802359, 25.473971], [0.066348, 2.762043, 33.570478], [0.08583, 2.721727, 41.666985], [2.886143, -0.044698, 21.315949], [2.905625, 5.622986, 29.412456], [2.925107, 5.58267, 37.508963], [2.944589, 5.542354, 45.60547], [5.690358, 2.845167, 29.338949], [5.70984, 2.804851, 37.435456], [5.729322, 2.764535, 45.531963]]}, "structure_after_relaxing_A": {"symbols": ["O", "O", "O", "O", "O", "O", "O", "O", "O", "O", "O", "O", "O", "O", "O", "O", "O", "O", "O", "O", "O", "O", "O", "O", "O", "O", "O", "O", "O", "O", "O", "O", "O", "Ta", "Ta", "Ta", "Ta", "Ta", "Ta", "Ta", "Ta", "Ta", "Ta", "Ta", "Ag", "Ag", "Ag", "Ag", "Ag", "Ag", "Ag", "Ag", "Ag", "Ag", "Ag", "O", "O", "O", "O", "O", "O", "O", "O", "O", "O", "O", "O", "O", "O", "O", "O", "O", "O", "O", "O", "O", "O", "O", "O", "O", "O", "O", "O", "O", "O", "O", "O", "O", "O", "O", "O", "O", "O", "O", "Sn", "Sn", "Sn", "Sn", "Sn", "Sn", "Sn", "Sn", "Sn", "Sn", "Ti", "Ti", "Ti", "Pb", "Pb", "Pb", "Pb", "Pb", "Pb", "Pb", "Pb", "Pb", "Pb", "Pb", "Pb", "Pb"], "cell": [[5.708, 0.0, 0.0], [0.0, 5.708, 0.0], [0.063316, -0.131027, 47.647727]], "positions": [[1.380719, 1.305357, 47.317533], [1.426796, 1.42719, 7.531257], [1.518894, 1.336622, 15.260912], [4.280796, 1.42681, 7.984437], [4.417609, 1.55321, 15.728027], [1.532496, 4.216724, 47.333252], [1.427204, 4.28119, 7.531257], [1.341238, 4.190949, 15.296072], [4.281204, 4.28081, 7.984437], [4.155569, 4.400816, 15.746974], [0.37677, 0.021263, 1.943729], [0.341435, 9.6e-05, 9.697309], [0.323273, -0.039858, 17.43941], [2.448497, 2.855634, 1.978078], [2.512565, 2.854096, 9.697309], [2.540268, 2.725567, 17.43304], [1.518624, 1.315841, 4.147313], [1.426796, 1.42719, 11.863361], [1.369662, 1.42535, 19.615781], [4.340119, 1.45647, 3.631228], [4.280796, 1.42681, 11.41018], [4.235453, 1.339786, 19.226467], [1.346514, 4.186273, 4.13515], [1.427204, 4.28119, 11.863361], [1.462077, 4.276098, 19.525051], [4.24833, 4.310381, 3.632917], [4.281204, 4.28081, 11.41018], [4.276392, 4.233513, 19.111334], [5.356623, 0.021399, 5.817204], [5.366565, -9.6e-05, 13.576232], [3.199668, 2.878572, 5.816271], [3.195435, 2.853904, 13.576232], [3.170822, 2.849738, 21.308145], [-0.010844, -0.04624, 0.038635], [5.708, 0.0, 7.757847], [5.726631, 0.182459, 15.504531], [2.854, 2.854, 7.757847], [2.849465, 3.03044, 15.510555], [5.709851, -0.198068, 3.897585], [5.708, 0.0, 11.63677], [5.698066, 0.110171, 19.376443], [2.862224, 2.648231, 3.868388], [2.854, 2.854, 11.63677], [2.852428, 2.987044, 19.371703], [2.877322, -0.089384, 1.948201], [2.879116, -3.2e-05, 9.697309], [2.870325, 0.107575, 17.412675], [5.698178, 2.764245, 1.936768], [5.682884, 2.853968, 9.697309], [5.697583, 2.959736, 17.438359], [2.832173, -0.080492, 5.838555], [2.828884, 3.2e-05, 13.576232], [0.017216, 2.775116, 5.833785], [0.025116, 2.854032, 13.576232], [5.690169, 2.926351, 21.41734], [1.246667, 1.604509, 22.967644], [1.189196, 1.637223, 31.220998], [1.195377, 1.598204, 39.363293], [4.015933, 1.153762, 23.456796], [4.018365, 1.08965, 31.460601], [4.035622, 1.038445, 39.59561], [4.185475, 1.23226, 0.138228], [1.712594, 4.553035, 23.3212], [1.73834, 4.51756, 31.448825], [1.762715, 4.473939, 39.505219], [4.473826, 4.080643, 23.686108], [4.56751, 3.969987, 31.688428], [4.608296, 3.898522, 39.771035], [4.438481, 4.145909, 0.200592], [0.296594, 0.140753, 25.372901], [0.256132, 0.151743, 33.480999], [0.288017, 0.043426, 41.596697], [2.727446, 2.686208, 25.441719], [2.704298, 2.611667, 33.524149], [2.658575, 2.564966, 41.626654], [1.532504, 1.402331, 27.636579], [1.542333, 1.343895, 35.723046], [1.502435, 1.273313, 43.856945], [4.341581, 1.493196, 27.385998], [4.349819, 1.457233, 35.4943], [4.280758, 1.310761, 43.4872], [1.472543, 4.19303, 27.44483], [1.426368, 4.109661, 35.511633], [1.45093, 4.045499, 43.73894], [4.300615, 4.226027, 27.161591], [4.233854, 4.222999, 35.282887], [4.263674, 4.111911, 43.432697], [5.467685, 5.496543, 21.30195], [5.508152, 5.452166, 29.425066], [5.520056, 5.415151, 37.524934], [5.488932, 5.495421, 45.666428], [3.095739, 3.008954, 29.392106], [3.071889, 2.955227, 37.481784], [3.12405, 2.667709, 45.578966], [5.702441, -0.008452, 23.34017], [5.732352, -0.050395, 31.454713], [5.753329, -0.11287, 39.559779], [2.84548, 2.858684, 23.365527], [2.878352, 2.803605, 31.454713], [2.903729, 2.769163, 39.557712], [2.856647, 2.835251, 0.005128], [5.731933, -0.015244, 27.396454], [5.742094, -0.070553, 35.502967], [5.743923, -0.146138, 43.63236], [2.799029, 2.800023, 27.392696], [2.888094, 2.783447, 35.502967], [2.975416, 2.759964, 43.64385], [2.832067, -0.031521, 25.395505], [2.85108, -0.015776, 33.49697], [2.881864, 0.012265, 41.61915], [-0.146426, 2.865739, 25.510386], [0.066348, 2.762043, 33.570478], [0.15921, 2.666501, 41.645174], [2.806515, 0.164906, 21.463121], [2.894831, 5.60419, 29.423741], [2.925107, 5.58267, 37.508963], [2.876092, 5.713909, 45.59307], [5.607591, 2.869115, 29.346898], [5.70984, 2.804851, 37.435456], [5.893292, 2.741531, 45.585309]]}}, "run_times": ["r²SCAN relaxation of a strained layer in the DFT code, 4 runs (20 atoms): 21 to 87 s each on 16 vCPUs (AMD EPYC).", "r²SCAN bands and permittivity of a strained layer in the DFT code, 2 runs (20 atoms): 116 to 118 s each on 16 vCPUs (AMD EPYC).", "r²SCAN, HSE06, dielectric-dependent hybrid and spin–orbit levels of a strained layer in the DFT code, 2 runs (20 atoms): 105 to 218 s each on 16 vCPUs (AMD EPYC).", "r²SCAN relaxation of the superlattice (120 atoms): 315 s on 16 vCPUs (AMD EPYC)."]}